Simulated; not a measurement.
{"formula": "RbSi2O4(OH)", "space_group": "Pna2_1", "property": "refractive index and optical absorption", "method": {"name": "r²SCAN by independent particles, moved to HSE06's gap, without excitons, local fields, phonons or spin–orbit coupling", "program": "dft", "known_error": "In our tests on 54 crystals with direct gaps over 1.2 eV, it missed the refractive index measured below the gap by 3% on average, while Abbe numbers were about a quarter too high, and absorption near the edge was often only half the measured."}, "notes": ["The onsets share the error of HSE06's gap. In our tests on 19 crystals other than halides to which it gave over 6 eV, HSE06 missed the measured gap, mostly an edge of absorption, by 0.65 eV on average, and was usually too narrow.", "The remaining notes are on the crystal's structure and ground state.", "The gap in r²SCAN is typically 20 to 30% too narrow, by our tests."], "values": {"refractive_index_at_long_wavelengths": 1.52, "electronic_permittivity": 2.3, "refractive_index_at_589_nm": 1.53, "refractive_index_at_589_nm_by_polarisation": {"along a": 1.54, "along b": 1.52, "along c": 1.51}, "birefringence_at_long_wavelengths": 0.031, "birefringence_at_589_nm": 0.032, "abbe_number": 82, "onset_of_direct_absorption_at_1_per_μm_eV": 7.12, "onset_above_band_gap_eV": 0.4, "onset_of_direct_absorption_at_10_per_μm_eV": 8.69, "direct_absorption_at_589_nm_per_μm": 0, "efficiency_of_an_ideal_solar_cell_0.5_μm_thick_by_direct_absorption_percent": 0.0}, "structure": {"cell": {"a": 12.805, "b": 4.804, "c": 8.29}, "sites": [["Rb", "4a", 0.0365, 0.032, 0], ["H", "4a", 0.0139, 0.5175, 0.2518], ["Si", "4a", 0.1861, 0.5105, 0.6896], ["Si", "4a", 0.1922, 0.5064, 0.3154], ["O", "4a", 0.0773, 0.6371, 0.7413], ["O", "4a", 0.0831, 0.6412, 0.2593], ["O", "4a", 0.1901, 0.4021, 0.502], ["O", "4a", 0.2154, 0.2358, 0.798], ["O", "4a", 0.2174, 0.2333, 0.2062]], "relaxed_in": "r²SCAN", "starting_structure": "a guess, made by putting other elements into another crystal's structure, and relaxing or resizing it with learned potentials"}, "ground_state": {"method": "r²SCAN", "program": "dft", "energy_above_hull_meV_per_atom": 0, "magnetic_order": "none"}, "notes_on_the_results": {"notes": ["Every transition is moved up by 1.12 eV, which makes the least direct gap 6.72 eV, as in HSE06. That is also its band gap.", "The transition across r²SCAN's least direct gap, at Γ, is forbidden or nearly so: its Kane energy 2|p|²/m is under 0.01 eV. The first transition at that point whose mean Kane energy is 1 eV or more lies 1.70 eV higher.", "Direct absorption that is under 1 per μm, but can still matter in a thick piece, begins at the least direct gap of 6.72 eV.", "Some polarisation reaches 1 per μm at 6.98 eV, and at 7.34 eV all of them do, a spread of 0.36 eV. By axis, it is first reached at 7.18 eV along a, 6.98 eV along b and 7.34 eV along c.", "Up to 14 eV, the mean ε₂, smoothed by 0.1 eV, has peaks of 2.1 at 12.4 eV and 2.2 at 13.4 eV."]}, "run_times": {"this_property": ["HSE06 single point with band energies (36 atoms, 18 k-points, bands at 6 k-points): 40 s on 16 vCPUs (Intel Xeon).", "r²SCAN single point with independent-particle optics (36 atoms, 36 k-points, 18-point k-mesh for the optics, 212 bands, k·p interpolation between the k-points): 60 s on 4 vCPUs (AMD EPYC).", "r²SCAN single point with independent-particle optics (36 atoms, 36 k-points, 1 k-point for the optics, 75 empty bands): 77 s on 4 vCPUs (Intel Xeon).", "Together these used 20 vCPU-minutes."]}}